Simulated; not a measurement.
{"formula": "Mo4Rh3Pt2", "space_group": "C2/m", "property": "Bader charges", "method": {"name": "r²SCAN, with Bader's analysis of the density", "program": "our DFT code", "known_error": "In our tests on over 100 crystals, our DFT code's and VASP's mean charges of an element differed by 0.01 e in the median, and by about 0.3 e at most, in perchlorates, where our DFT code's match a calculation with all the electrons."}, "notes": ["A Bader charge is not an oxidation state: in a salt it's usually smaller, and in an alloy it also counts how the atoms share the space.", "Our own script averages the atoms' charges, and gives any maximum of the density on a bond between two like atoms of a non-metal or metalloid to those atoms.", "Electrons between the atoms, as in an electride, count as an atom's unless the density has a maximum there.", "The values leave out spin–orbit coupling."], "structure": {"cell": {"a": 8.829, "b": 3.89, "c": 8.238, "beta": 110.41}, "sites": [["Mo", "4i", 0.0085, 0, 0.3391], ["Mo", "4i", 0.3335, 0, 0.1132], ["Rh", "2a", 0, 0, 0], ["Rh", "4i", 0.3346, 0, 0.4409], ["Pt", "4i", 0.3328, 0, 0.7837]], "relaxed_in": "r²SCAN", "starting_structure": "a calculated one from the Alexandria database"}, "values": {"mean_charges_e": {"Mo": 0.79, "Rh": -0.45, "Pt": -0.92}, "mean_basin_volumes_Å3": {"Mo": 13.2, "Rh": 15.0, "Pt": 17.3}}, "ground_state": {"method": "r²SCAN", "program": "our DFT code", "energy_above_hull_meV_per_atom": 61, "magnetic_order": "none"}, "run_times": {"this_property": ["Our DFT code, r²SCAN single point with Bader charges (9 atoms, 675 k-points): 11 s on 16 vCPUs (AMD EPYC)."]}}